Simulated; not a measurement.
{"formula": "CaLaNi6Pt2B2", "space_group": "P6/mmm", "property": "plasma frequency and Fermi velocity", "method": {"name": "r²SCAN", "program": "The DFT code and BoltzTraP2 26.3.1", "known_error": "In our tests on 28 metals, its plasma frequencies missed the measured ones by 13% in the median and were mostly too high, most of all in the magnets Fe and FeSn, at 1.7 and 2.6 times the measured."}, "notes": ["BoltzTraP2 interpolated the bands from 259 irreducible k-points. The sums over the Fermi surface are at 300 K, without spin–orbit coupling. The plasma frequency is Drude's, unscreened. All electrons are taken to have one mean free path λ, which isn't calculated. Correlations that make electrons heavier are left out."], "structure": {"cell": {"a": 5.138, "c": 7.067}, "sites": [["Ca", "1a", 0, 0, 0], ["La", "1b", 0, 0, 0.5], ["Ni", "6i", 0.5, 0, 0.3042], ["Pt", "2c", "1/3", "2/3", 0], ["B", "2d", "1/3", "2/3", 0.5]], "relaxed_in": "r²SCAN", "starting_structure": "a calculated one from the Open Quantum Materials Database"}, "values": {"plasma_frequency_eV": 3.69, "rms_fermi_velocity_1e5_m_per_s": 4.46, "resistivity_times_mean_free_path_1e-16_ohm_m2": 17.0, "lowest_plasma_frequency_eV": 3.1, "highest_plasma_frequency_eV": 4.65, "resistivity_times_mean_free_path_along_best_axis_1e-16_ohm_m2": 11.4, "resistivity_times_mean_free_path_along_worst_axis_1e-16_ohm_m2": 22.6}, "ground_state": {"method": "r²SCAN", "program": "dft", "energy_above_hull_meV_per_atom": 74, "magnetic_order": "none"}, "notes_on_the_results": {"notes": ["The plasma frequency is 3.10 eV in the ab plane and 4.65 along c, with a root mean square of 3.69. On their own k-mesh, these sums have 0.35 states per eV and atom at the Fermi level.", "The resistivity times λ is 22.6 × 10⁻¹⁶ Ω m² in the ab plane and 11.4 along c, with a harmonic mean of 17.0."]}, "run_times": {"this_property": ["r²SCAN single point with band energies (12 atoms, 384 k-points, bands at 48 k-points): 26 s on 4 vCPUs (Intel Xeon).", "r²SCAN single point with band energies, 4 runs (12 atoms, 384 k-points): from 9 s (bands at 126 k-points) to 31 s (bands at 320 k-points) on 16 vCPUs (Intel Xeon), summing to 79 s.", "BoltzTraP2, band interpolation and Boltzmann transport, 3 runs (12 atoms, 8 bands): from 3 s (48 irreducible k-points) to 5 s (259 irreducible k-points) on 4 vCPUs (AMD EPYC), summing to 12 s.", "Together these used 24 vCPU-minutes."]}}